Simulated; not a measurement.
{"formula": "Na3Sc2InS6", "space_group": "C2/m", "property": "relaxed structure and formation energy", "method": {"name": "r²SCAN", "program": "dft", "known_error": "On compounds other than oxides and halides in our tests, it missed measured formation enthalpies by 0.06 eV per atom and volumes by 1.6% on average. Its competing phases and elements may have used any of our builds. Put on one zero, their energies agreed within 0.13 meV per atom in nine of ten, but about one magnetic run in fifty ended in another state."}, "notes": ["A learned potential took the relaxation's first steps, and DFT finished it. No distortion of lower symmetry was looked for, except any that an order of spins or orbitals brings, so the crystal may be unstable against one.", "The hull is built from a list of measured and predicted phases of these elements, in the same method. Most of those were relaxed by a learned potential and then loosely by DFT, which in a few left the potential's cell as it was.", "In our tests the cohesive energies of 22 transition metals missed by 0.4 eV per atom on average, and a compound carries its elements' errors in proportion.", "A label such as Na1 counts that element's sites, in the structure's order.", "The formation energy is relative to bcc Na, hcp Sc (ferromagnetic in r²SCAN, unlike the real metal; the moments lower that metal by about 40 meV per Sc atom), tetragonal In and orthorhombic S₈.", "Our list of phases has no other structure of this formula, so none was compared.", "The gap in r²SCAN is typically 20 to 30% too narrow, by our tests."], "values": {"formation_energy_eV_per_atom": -1.697, "energy_above_hull_meV_per_atom": 17, "cohesive_energy_eV_per_atom": 4.31, "band_gap_eV": 2.11, "gap_is_direct": false, "least_direct_gap_eV": 2.42, "density_g_per_cm3": 3.15, "volume_Å3_per_atom": 20.44, "magnetic_order": "none", "dimensions_of_bonding": 3, "is_polar": false, "nearest_neighbours_Å": {"Sc–S": 2.61, "In–S": 2.64, "Na–S": 2.84}, "neighbours": {"Na1": "6 S (2 at 2.84 and 4 at 2.88 Å) [NaS₆ octahedron, angles 82 to 98°]", "Na2": "6 S (4 at 2.86 and 2 at 2.88 Å) [NaS₆ octahedron, angles 82 to 98°]", "Sc": "6 S at 2.61 Å [ScS₆ octahedron]", "In": "6 S at 2.64 Å [InS₆ octahedron]", "S1": "2 Sc at 2.61 Å, 1 In at 2.64 Å and 3 Na (1 at 2.84 and 2 at 2.86 Å)", "S2": "2 Sc at 2.61 Å, 1 In at 2.64 Å and 3 Na (1 at 2.86 and 2 at 2.88 Å)"}, "shortest_distances_of_other_pairs_Å": {"Na–Na": 3.75, "Sc–In": 3.78, "Sc–Sc": 3.78, "Na–In": 3.95, "Na–Sc": 3.96}, "lowest_mixture_of_other_formulas": [{"formula": "NaScS2", "space_group": "R-3m", "share_of_atoms": 0.667, "formation_energy_eV_per_atom": -2.018, "structure_is_from": "the Materials Project"}, {"formula": "NaInS2", "space_group": "R-3m", "share_of_atoms": 0.333, "formation_energy_eV_per_atom": -1.107, "structure_is_from": "the Materials Project"}], "energy_above_that_mixture_meV_per_atom": 17}, "structure": {"cell": {"a": 6.553, "b": 11.349, "c": 6.95, "beta": 108.32}, "sites": [["Na", "2a", 0, 0, 0], ["Na", "4g", 0, 0.3349, 0], ["Sc", "4h", 0, 0.1669, 0.5], ["In", "2d", 0, 0.5, 0.5], ["S", "4i", 0.2354, 0, 0.7189], ["S", "8j", 0.2418, 0.3313, 0.719]], "relaxed_in": "r²SCAN", "before_relaxation": {"source": "a calculated one from the Alexandria database", "space_group": "C2/m", "cell": {"a": 6.58, "b": 11.397, "c": 7.015, "beta": 108.23}, "sites": [["Na", "2a", 0, 0, 0], ["Na", "4g", 0, 0.3353, 0], ["Sc", "4h", 0, 0.167, 0.5], ["In", "2d", 0, 0.5, 0.5], ["S", "4i", 0.2338, 0, 0.718], ["S", "8j", 0.2422, 0.3306, 0.718]]}}, "notes_on_the_results": {"notes": ["Through its 6 S, each Na shares edges with 6 Na, 4 Sc and 2 In, and corners with 4 Sc and 2 In. Through its 6 S, Sc shares edges with 6 Na, 3 Sc and 3 In, and corners with 6 Na. Through its 6 S, In shares edges with 6 Na and 6 Sc, and corners with 6 Na.", "No moments survive from a start with parallel spins.", "The band gap is indirect, from Γ to a point near k = (0.33, 1, −0.33). The least direct gap lies at a point near k = (0.25, 1, −0.22). Here k is in the reciprocal axes of the conventional cell."]}, "run_times": {"relaxation_and_ground_state": ["The learned potential PET-MAD, first guess at the structure, which DFT may not use (12 atoms): 11 s on 4 vCPUs (AMD EPYC).", "r²SCAN single point, 2 runs (12 atoms): 11 s (36 k-points, spin-polarised) and 20 s (180 k-points) on 4 vCPUs (Intel Xeon).", "r²SCAN relaxation (12 atoms, 36 k-points, 5 steps): 14 s on 4 vCPUs (Intel Xeon).", "r²SCAN single point with band energies (12 atoms, 36 k-points, bands at 98 k-points): 8 s on 16 vCPUs (Intel Xeon).", "r²SCAN single point with band energies, 2 runs (12 atoms, 36 k-points): 11 s (bands at 15 k-points) and 12 s (bands at 27 k-points) on 4 vCPUs (Intel Xeon).", "Together these used 7.4 vCPU-minutes."]}}